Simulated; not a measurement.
{"formula": "NaYRuH6", "space_group": "F-43m", "property": "point defect", "of": {"defect": "interstitial Ru"}, "method": {"name": "HSE06 supercell at one k-point, with the atoms held where r²SCAN left them after a search in PBEsol, and corrected for its size", "program": "VASP 6.6.1, with our DFT code for the band gap and the permittivities, and pydefect 0.10.1 for the correction"}, "notes": ["Where Ru has a partly filled d or f shell, its levels are less sure, since its structures and spins come from semilocal functionals, and a hybrid too can misplace such a shell.", "Each charge's spin was chosen at a k-point that splits degenerate levels, and in PBEsol unless another came close there, so a higher one may be the true one. Only its likeliest places were calculated, so a lower one may have been missed. Only the nearest neighbours are listed, so longer bonds may be left out.", "In such a compound of Ru, HSE06's gap may be too wide as well as too narrow, and the levels' depths err with it.", "The remaining notes are on the crystal's structure and ground state.", "The gap in r²SCAN is typically 20 to 30% too narrow, by our tests."], "caution": "Some of these results are doubtful; see the notes after them.", "values": {"host_band_gap_eV": 3.95, "stable_charges": [2, 1, 0], "further_charges_may_be_stable": true, "transition_levels": [{"charges": "+2/+1", "above_valence_band_eV": 2.58, "below_conduction_band_eV": 1.36}, {"charges": "+1/0", "above_valence_band_eV": 2.99, "below_conduction_band_eV": 0.96}]}, "structure": {"cell": {"a": 6.994}, "sites": [["Na", "4a", 0, 0, 0], ["Y", "4b", 0.5, 0.5, 0.5], ["Ru", "4c", 0.25, 0.25, 0.25], ["H", "24g", 0.0075, 0.25, 0.25]], "relaxed_in": "r²SCAN", "starting_structure": "a calculated one, made by putting other elements into a structure from the Materials Project or the Crystallography Open Database and relaxing it with the learned potential PET-OMat"}, "ground_state": {"method": "r²SCAN", "program": "our DFT code", "energy_above_hull_meV_per_atom": 0, "magnetic_order": "none"}, "notes_on_the_results": {"notes": ["Charges from +4 to −4 were calculated, in a supercell of 72 atoms whose images lie 9.9 Å apart. There, at one mean-value k-point, away from Γ, VASP relaxed 21 defect structures with PBEsol, and then, with r²SCAN, the best at each charge that the defect held. A relaxation stops, often at its first step in the second functional, once it is predicted to gain under 4 meV more in the first or 8 meV in the second, and that gain is counted. One that runs out of steps may have up to 50 meV left. The size correction (after Kumagai and Oba) uses a static permittivity of 11.8.", "VASP then ran HSE06 on seven of the defect's structures and on the perfect cell, with the atoms held. Those are the states that were stable in r²SCAN or might become so, with any other spin that lay lowest in PBEsol but that neither of the two could hold, and the hybrid hasn't tested any other charge. The valence-band top is the perfect cell's highest level, moved by r²SCAN's step from its k-point to the true top, and the gap of 3.9 eV is HSE06's by our DFT code.", "The study in r²SCAN has these doubts. At a charge of +3, but for the move of the valence-band top to HSE06's, holes are bound hardly more deeply than in the perfect crystal, if at all, and may lie on the host. So that charge isn't counted. Whether a charge more positive than +2 is stable isn't known, since that turns on an energy that this method can't give. The hybrid ran only on its structures, so a level beside a charge of +3 isn't settled here either.", "As the Fermi level rises through the gap, the defect's charge goes from +2 to +1, then 0. (+2/+1) lies 2.58 eV above the valence-band top and 1.36 eV below the conduction-band bottom. (+1/0) lies 2.99 eV above the valence-band top and 0.96 eV below the conduction-band bottom. No negative state was found to be stable in the gap (though the crossing (0/−1) lies only 0.11 eV inside the conduction band).", "Counting from the valence-band top, the study from r²SCAN's energies, in the same gap, has (+3/+2) at 0.27 eV; (+2/+1) at 2.50 eV; (+1/0) at 2.87 eV; (0/−1) at 3.80 eV. Not all of that study's levels are settled.", "At a charge of +2, it has 6 H at 1.72 Å. At a charge of +1, with one unpaired electron and 55% of the atoms' spin on one Ru, it has 6 H at 1.72 to 1.76 Å. At a charge of 0, with two unpaired electrons and 57% of the atoms' spin on one Ru, it has 6 H at 1.77 Å.", "In r²SCAN another spin lay about as low at a charge of −1. The hybrid may not have been run with that spin, so such a charge may be more stable than it seems here."], "on_the_method": {"known_error": "This sort of defect wasn't checked systematically, but donors' levels deeper than 0.1 eV were 0.3 eV from measured ones on average, and anion vacancies' 0.5 eV."}}, "run_times": {"this_property": ["Our DFT code, r²SCAN single point (9 atoms, 5×5×5 k-mesh): 5 s on 4 vCPUs (Intel Xeon).", "Our DFT code, HSE06 single point with band energies (9 atoms, 5×5×5 k-mesh, bands at 3 k-points): 11 s on 16 vCPUs (Intel Xeon).", "Our DFT code, r²SCAN single point with band energies (9 atoms, 6×6×6 k-mesh, bands at 4 k-points): 8 s on 4 vCPUs (Intel Xeon).", "Our DFT code, r²SCAN DFPT Γ-point phonons, permittivity and Born charges with their ground state (9 atoms, 6×6×6 k-mesh, further k-points of its own for the field's response): 20 s on 16 vCPUs (Intel Xeon).", "pydefect, finite-size charge corrections, 34 runs: 1 to 3 s each on 4 vCPUs (AMD EPYC), summing to 68 s.", "Its runs, timed or not, include those on the perfect crystal, and the semilocal search for the defect's structures."]}}